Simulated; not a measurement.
{"formula": "Sc8SbTe3", "space_group": "Pm", "property": "relaxed structure and formation energy", "method": {"name": "r²SCAN", "program": "dft", "known_error": "On compounds other than oxides and halides in our tests, it missed measured formation enthalpies by 0.06 eV per atom and volumes by 1.6% on average. Its competing phases and elements may have used any of our builds. Put on one zero, their energies agreed within 0.13 meV per atom in nine of ten, but about one magnetic run in fifty ended in another state."}, "notes": ["A learned potential took the relaxation's first steps, and DFT finished it. No distortion of lower symmetry was looked for, except any that an order of spins or orbitals brings, so the crystal may be unstable against one.", "The values with spin–orbit coupling rest on a further run, with no atom moved and the spins started along c. All the others leave it out.", "The hull is built from a list of measured and predicted phases of these elements, in the same method. Most of those were relaxed by a learned potential and then loosely by DFT, which in a few left the potential's cell as it was.", "In our tests the cohesive energies of 22 transition metals missed by 0.4 eV per atom on average, and a compound carries its elements' errors in proportion.", "The states at the Fermi level are averaged over about 0.1 eV.", "A label such as Sc1 counts that element's sites, in the structure's order.", "The formation energy is relative to hcp Sc (ferromagnetic in r²SCAN, unlike the real metal; the moments lower that metal by about 40 meV per Sc atom), rhombohedral Sb and trigonal Te.", "Our list of phases has no other structure of this formula, so none was compared."], "caution": "Some of these results are doubtful; see the notes after them.", "structure": {"cell": {"a": 10.717, "b": 4.004, "c": 19.989, "beta": 90.02}, "sites": [["Sc", "1a", 0, 0, 0], ["Sc", "1a", 0.0045, 0, 0.5002], ["Sc", "1a", 0.1467, 0, 0.2657], ["Sc", "1a", 0.284, 0, 0.6111], ["Sc", "1a", 0.3213, 0, 0.4105], ["Sc", "1a", 0.3738, 0, 0.8054], ["Sc", "1a", 0.4122, 0, 0.1669], ["Sc", "1a", 0.5921, 0, 0.6669], ["Sc", "1a", 0.6292, 0, 0.304], ["Sc", "1a", 0.6836, 0, 0.9109], ["Sc", "1a", 0.7189, 0, 0.1113], ["Sc", "1a", 0.8576, 0, 0.7655], ["Sc", "1b", 0.0919, 0.5, 0.3802], ["Sc", "1b", 0.1299, 0.5, 0.7425], ["Sc", "1b", 0.1829, 0.5, 0.1366], ["Sc", "1b", 0.2193, 0.5, 0.9357], ["Sc", "1b", 0.3576, 0.5, 0.2814], ["Sc", "1b", 0.4999, 0.5, 0.0472], ["Sc", "1b", 0.5039, 0.5, 0.5462], ["Sc", "1b", 0.6479, 0.5, 0.7821], ["Sc", "1b", 0.7852, 0.5, 0.4358], ["Sc", "1b", 0.8202, 0.5, 0.6366], ["Sc", "1b", 0.8751, 0.5, 0.243], ["Sc", "1b", 0.9118, 0.5, 0.8802], ["Sb", "1a", 0.1075, 0, 0.8495], ["Sb", "1a", 0.8963, 0, 0.3495], ["Sb", "1b", 0.6078, 0.5, 0.1975], ["Te", "1a", 0.0262, 0, 0.6481], ["Te", "1a", 0.2853, 0, 0.038], ["Te", "1a", 0.7189, 0, 0.5379], ["Te", "1a", 0.9777, 0, 0.148], ["Te", "1b", 0.219, 0.5, 0.5093], ["Te", "1b", 0.3958, 0.5, 0.6985], ["Te", "1b", 0.4779, 0.5, 0.899], ["Te", "1b", 0.5266, 0.5, 0.3988], ["Te", "1b", 0.7856, 0.5, 0.0092]], "relaxed_in": "r²SCAN", "before_relaxation": {"source": "a guess, made by putting other elements into another crystal's structure, and relaxing or resizing it with learned potentials", "space_group": "Pm", "cell": {"a": 10.721, "b": 4.004, "c": 19.994, "beta": 90.08}, "sites": [["Sc", "1a", 0, 0, 0], ["Sc", "1a", 0.0109, 0, 0.5006], ["Sc", "1a", 0.1488, 0, 0.2666], ["Sc", "1a", 0.292, 0, 0.6128], ["Sc", "1a", 0.327, 0, 0.4126], ["Sc", "1a", 0.3743, 0, 0.8073], ["Sc", "1a", 0.4141, 0, 0.1679], ["Sc", "1a", 0.5964, 0, 0.6676], ["Sc", "1a", 0.6337, 0, 0.3059], ["Sc", "1a", 0.6836, 0, 0.9128], ["Sc", "1a", 0.7182, 0, 0.1125], ["Sc", "1a", 0.8611, 0, 0.7662], ["Sc", "1b", 0.0967, 0.5, 0.3824], ["Sc", "1b", 0.1339, 0.5, 0.7444], ["Sc", "1b", 0.1835, 0.5, 0.1369], ["Sc", "1b", 0.2181, 0.5, 0.9368], ["Sc", "1b", 0.3621, 0.5, 0.2833], ["Sc", "1b", 0.5003, 0.5, 0.0496], ["Sc", "1b", 0.5106, 0.5, 0.5494], ["Sc", "1b", 0.6494, 0.5, 0.7836], ["Sc", "1b", 0.7927, 0.5, 0.4374], ["Sc", "1b", 0.8261, 0.5, 0.6373], ["Sc", "1b", 0.878, 0.5, 0.2442], ["Sc", "1b", 0.9126, 0.5, 0.8817], ["Sb", "1a", 0.1075, 0, 0.8506], ["Sb", "1a", 0.9016, 0, 0.3507], ["Sb", "1b", 0.6096, 0.5, 0.1994], ["Te", "1a", 0.0326, 0, 0.6489], ["Te", "1a", 0.2838, 0, 0.0391], ["Te", "1a", 0.7274, 0, 0.5392], ["Te", "1a", 0.9784, 0, 0.1484], ["Te", "1b", 0.2276, 0.5, 0.5112], ["Te", "1b", 0.4007, 0.5, 0.701], ["Te", "1b", 0.4782, 0.5, 0.9013], ["Te", "1b", 0.5328, 0.5, 0.4015], ["Te", "1b", 0.784, 0.5, 0.0108]]}}, "values": {"formation_energy_eV_per_atom": -0.922, "energy_above_hull_meV_per_atom": 0, "cohesive_energy_eV_per_atom": 4.39, "band_gap_eV": 0.0, "states_at_fermi_level_per_eV_per_atom": 0.68, "unenhanced_sommerfeld_coefficient_mJ_per_K2_per_mol_of_atoms": 1.6, "density_g_per_cm3": 5.02, "volume_Å3_per_atom": 23.83, "magnetic_order": "ferromagnetic", "kind_of_order_is_decided_in_this_method": false, "net_moment_μB_per_formula_unit": 0.95, "formation_energy_with_spin_orbit_eV_per_atom": -0.916, "band_gap_with_spin_orbit_eV": 0.0, "states_at_fermi_level_with_spin_orbit_per_eV_per_atom": 0.68, "dimensions_of_bonding": 3, "is_polar": true, "nearest_neighbours_Å": {"Sc–Te": 2.86, "Sc–Sb": 2.9}, "neighbours": {"Sc1, Sc2 and Sc18": "4 Te at 2.97 to 3.15 Å, 1 Sb at 3.22 to 3.23 Å and 4 Sc at 3.26 to 3.34 Å", "Sc3, Sc12 and Sc17": "1 Te at 2.96 to 2.97 Å, 10 Sc at 3.03 to 3.57 Å and 1 Sb at 3.16 Å", "Sc4": "5 Te (1 at 2.86, 2 at 2.91 and 2 at 2.94 Å) and 6 Sc at 3.35 to 3.73 Å", "Sc5, Sc10, Sc15 and Sc22": "4 Te at 2.98 to 3.02 Å and 5 Sc at 3.22 to 3.45 Å", "Sc6": "4 Te (2 at 2.94 and 2 at 2.96 Å), 1 Sb at 2.99 Å and 7 Sc at 3.52 to 3.68 Å", "Sc7, Sc13 and Sc24": "1 Te at 2.91 to 2.92 Å, 2 Sb at 2.96 Å and 9 Sc at 3.10 to 3.61 Å", "Sc8": "3 Te (1 at 2.92 and 2 at 2.97 Å) and 9 Sc at 3.11 to 3.63 Å", "Sc9 and Sc23": "3 Sb at 2.93 to 3.00 Å, 2 Te at 2.97 Å and 5 Sc at 3.53 to 3.59 Å", "Sc11 and Sc21": "3 Te at 2.87 to 2.95 Å, 2 Sb at 2.90 Å and 3 Sc at 3.34 to 3.47 Å", "Sc14": "2 Sb at 2.94 Å, 3 Te (2 at 2.97 and 1 at 2.98 Å) and 7 Sc at 3.52 to 3.69 Å", "Sc16": "3 Te (1 at 2.87 and 2 at 2.95 Å), 2 Sb at 2.90 Å and 6 Sc at 3.34 to 3.74 Å", "Sc19": "5 Te at 2.96 to 3.26 Å and 4 Sc (2 at 3.27 and 2 at 3.35 Å)", "Sc20": "2 Te at 2.96 and 3.18 Å and 10 Sc at 3.03 to 3.59 Å", "Sb1, Sb2 and Sb3": "9 Sc at 2.90 to 3.23 Å", "Te1, Te4, Te7 and Te8": "7 Sc at 2.86 to 2.99 Å", "Te2, Te3, Te5 and Te9": "8 Sc at 2.91 to 3.15 Å", "Te6": "9 Sc at 2.91 to 3.26 Å"}, "lowest_mixture_of_other_formulas": [{"formula": "Sc6SbTe2", "space_group": "Pnma", "share_of_atoms": 0.75, "formation_energy_eV_per_atom": -0.921, "structure_is_by_analogy": true}, {"formula": "Sc2Te", "space_group": "Pnma", "share_of_atoms": 0.25, "formation_energy_eV_per_atom": -0.924, "structure_is_from": "the Materials Project"}], "energy_above_that_mixture_meV_per_atom": 0}, "notes_on_the_results": {"notes": ["Through its 1 to 5 Te, each Sc shares a face with 0 to 1 Sc, edges with 0 to 9 Sc, and corners with 6 to 18 Sc (Sc–Te–Sc 61 to 151°). That count leaves out Sb.", "The relaxed crystal is itself among the listed phases, one built by analogy with a form of Sc₈CuTe₃.", "The magnetic order is undecided, since the lowest states are too close to rank with confidence. DFT often gives a metal weak moments that the real one lacks, so this one's may not be real."]}, "run_times": {"relaxation_and_ground_state": ["The learned potential PET-MAD, first guess at the structure, which DFT may not use (36 atoms): 12 s on 4 vCPUs (AMD EPYC).", "r²SCAN single point, 18 runs: from 29 s (36 atoms, 12 k-points, spin-polarised) to 24 min (72 atoms, 30 k-points, spin-polarised, light settings) on 16 vCPUs, summing to 52 min.", "r²SCAN relaxation, 2 runs (36 atoms, 48 k-points): 64 s (5 steps) and 5.0 min (spin-polarised, 6 steps) on 16 vCPUs (AMD EPYC).", "r²SCAN single point with band energies (36 atoms, 108 k-points, bands at 111 k-points, spin-polarised): 6.0 min on 16 vCPUs (AMD EPYC).", "r²SCAN single point with density of states (36 atoms, 24 k-points, 192-point k-mesh for the density of states, spin-polarised): 2.7 min on 16 vCPUs (AMD EPYC).", "r²SCAN+SOC single point with density of states (36 atoms, 24 k-points, 192-point k-mesh for the density of states): 9.9 min on 16 vCPUs (AMD EPYC).", "Together these used 20 vCPU-hours."]}}